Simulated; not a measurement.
{"conductor": "Cu (fcc)", "boundary": "Σ9 (221)[1-10] symmetric tilt boundary", "disorientation_deg": 38.9, "guest": "Mg", "series": ["The resistance that guests add to the Σ9 (221)[1-10] symmetric tilt boundary of Cu (fcc)", "The resistance that Mg adds to conductors' grain boundaries"], "method": "Landauer transmission at zero bias between two semi-infinite perfect crystals, from plane-wave PAW DFT in our DFT code, in r²SCAN, PBEsol and LAK (the meta-GGA of Lebeda, Aschebrock and Kümmel), all on one structure. The junction's potential comes from a slab of 80 atoms, with about 15 Å or more of each crystal, k-points that span 38 Å or more, a Gaussian smearing of 0.1 eV and no search for lower electronic states. Each crystal's potential comes from a bulk run of its own. The plane waves fade out smoothly around 450 eV in r²SCAN, 360 eV in PBEsol and 570 eV in LAK. The conductance per area, G, is averaged over the electrons' energies at 300 K, with the atoms at rest, and is summed over 1,690 inequivalent k-points in r²SCAN, which the program refined. With G₁ and G₂ the perfect crystals' ballistic conductances, the specific resistance is 1/G − (1/G₁ + 1/G₂)/2, a formula that takes the arriving electrons' directions to be randomised. 1 fΩ m² is 10⁻¹⁵ Ω m². Those sizes and methods are of the cell with 5.21 guests per nm². The clean boundary has the same cutoffs, in its own repeat.", "structure_found_by": "The clean boundary is flat, ordered and at 0 K. 1,177 trials on interatomic potentials, ranked by the learned potential PET-MAD, proposed its forms. r²SCAN relaxed the best in a periodic bicrystal, whose boundaries are about 12 Å apart, and this is the lowest that ended soundly, or the simplest that ties with it. It was then set between two perfect crystals at r²SCAN's lattice, which were held at the offset of that bicrystal's grains, and r²SCAN relaxed the 18 Å between them again, in a slab with about 7 Å or more of each. At 1.3 guests per nm², a learned potential proposed the guest's sites, r²SCAN relaxed 6 of them, and the lowest sound one was taken. Each denser cell starts from that site in a smaller repeat, with no new search, so it needn't be the lowest form at its coverage, and whether it would form wasn't calculated. Every cell was relaxed as a bicrystal with guests at one of its two boundaries, whose grains could part and slide, and then between perfect crystals as the clean one was. The guests are an ordered array, and not a random one. The dilute guest had no moment over 0.1 μB, so no cell has spin.", "tests": "On 15 ordered grain boundaries in 11 conductors, 25 Å of each crystal in the slab changed the resistance by at most 0.5%. Relaxing a region about 10 Å thicker around each of those boundaries changed its resistance by at most 2%. As a second code, SIESTA with TBtrans repeated 200 of our smaller ordered boundaries in PBEsol, on the same structures and by the same formula. Of those, 95 had a guest, and 183 were drawn at random. It gave no result on 2 more. Our DFT code's whole resistance differed from SIESTA's by a median 1.3%, and by at most 20%. In seven null tests, in which the guest was the host's own atom in a shaken supercell, the resistance came within 1.5% of the clean boundary's, and our margin for a real change is twice that. Without the refined run, what the guests add in the main method moved by a median 0.2% of the clean boundary's resistance, and by at most 3%, in 51 cells of 19 cases. A null test at copper's coherent twin was then 3.6% off, so without that run the margin is 7% at a boundary that reflects under a tenth.", "lab_check": "We found no usable measurement of what a known amount of an impurity adds to a boundary's resistance. On elemental metals' clean boundaries this method missed its lab check, as in earlier studies, since real polycrystals resisted up to several times as much.", "the_dilute_site": {"about": "In r²SCAN, PBEsol and RPBE, on r²SCAN's structures, scaled to each method's lattice, at a fixed length and at 0 K. A negative energy favours the boundary over the guest's lowest site in the bulk. In 20 tests, twice the area moved such an energy by about 0.04 eV on average (3 to 6% of the mean size), and by 0.2 eV at most. The lab check above isn't of these energies.", "sort": "in place of Cu", "distance_from_the_boundary's_plane_A": 0.69, "segregation_energy_eV": {"r²SCAN": -0.33, "PBEsol": -0.36, "RPBE": -0.27}}, "by_coverage": [{"guests_per_nm2": 1.3, "guests'_spacing_along_their_rows_and_between_those_A": [9.1, 8.4], "doubts": ["Some of these results are doubtful; see the notes after them."], "results": {"r²SCAN": {"specific_resistance_fOhm_m2": 0.24, "conductance_per_fOhm_m2": 0.8947, "perfect_crystal's_ballistic_conductance_per_fOhm_m2": 1.14, "percent_of_channels_reflected": 21.5, "program's_estimate_of_the_k_sum's_error_in_the_conductance_percent": 0.6}, "PBEsol": {"specific_resistance_fOhm_m2": 0.237, "conductance_per_fOhm_m2": 0.8974, "perfect_crystal's_ballistic_conductance_per_fOhm_m2": 1.14, "percent_of_channels_reflected": 21.3, "program's_estimate_of_the_k_sum's_error_in_the_conductance_percent": 0.6}, "LAK": {"specific_resistance_fOhm_m2": 0.244, "conductance_per_fOhm_m2": 0.89, "perfect_crystal's_ballistic_conductance_per_fOhm_m2": 1.14, "percent_of_channels_reflected": 21.8, "program's_estimate_of_the_k_sum's_error_in_the_conductance_percent": 0.5}}, "clean_boundary's_specific_resistance_fOhm_m2": {"r²SCAN": 0.25, "PBEsol": 0.247, "LAK": 0.255}, "added_resistance_fOhm_m2": {"r²SCAN": -0.009, "PBEsol": -0.009, "LAK": -0.01}, "added_as_percent_of_the_clean": {"r²SCAN": -4, "PBEsol": -4, "LAK": -4}, "agreement": "All 3 methods with a value have it lower the resistance, by 4%.", "in_r²SCAN": {"guest's_neighbours_within_1.25_times_its_shortest_bonds_A": {"Cu": [2.42, 2.53, 2.53, 2.62, 2.62, 2.7, 2.7, 2.76, 2.78, 2.78, 2.85]}, "widening_over_the_clean_boundary_A": 0.03, "grains'_slide_from_the_start_A": 0.06, "largest_change_in_a_distance_under_3.5_A_from_the_start_A": 0.05, "guest's_Bader_charge_e": 1.59}, "notes_on_the_results": {"doubts": ["In r²SCAN and PBEsol and LAK this cell or the clean one lacks the second, refined self-consistent run, so their difference is less sure."]}}, {"guests_per_nm2": 2.61, "guests'_spacing_along_their_rows_and_between_those_A": [5.1, 7.6], "doubts": ["Some of these results are doubtful; see the notes after them."], "results": {"r²SCAN": {"specific_resistance_fOhm_m2": 0.234, "conductance_per_fOhm_m2": 0.9002, "perfect_crystal's_ballistic_conductance_per_fOhm_m2": 1.14, "percent_of_channels_reflected": 21.0, "program's_estimate_of_the_k_sum's_error_in_the_conductance_percent": 0.5}, "PBEsol": {"specific_resistance_fOhm_m2": 0.231, "conductance_per_fOhm_m2": 0.9027, "perfect_crystal's_ballistic_conductance_per_fOhm_m2": 1.14, "percent_of_channels_reflected": 20.9, "program's_estimate_of_the_k_sum's_error_in_the_conductance_percent": 0.5}, "LAK": {"specific_resistance_fOhm_m2": 0.238, "conductance_per_fOhm_m2": 0.896, "perfect_crystal's_ballistic_conductance_per_fOhm_m2": 1.14, "percent_of_channels_reflected": 21.3, "program's_estimate_of_the_k_sum's_error_in_the_conductance_percent": 0.5}}, "clean_boundary's_specific_resistance_fOhm_m2": {"r²SCAN": 0.25, "PBEsol": 0.247, "LAK": 0.255}, "added_resistance_fOhm_m2": {"r²SCAN": -0.016, "PBEsol": -0.015, "LAK": -0.017}, "added_as_percent_of_the_clean": {"r²SCAN": -6, "PBEsol": -6, "LAK": -7}, "agreement": "All 3 methods with a value have it lower the resistance, by 6% to 7%.", "in_r²SCAN": {"guest's_neighbours_within_1.25_times_its_shortest_bonds_A": {"Cu": [2.43, 2.54, 2.54, 2.56, 2.56, 2.69, 2.7, 2.72, 2.82, 2.82, 2.86]}, "widening_over_the_clean_boundary_A": 0.07, "grains'_slide_from_the_start_A": 0.16, "largest_change_in_a_distance_under_3.5_A_from_the_start_A": 0.31, "guest's_Bader_charge_e": 1.59}, "notes_on_the_results": {"doubts": ["In r²SCAN and PBEsol and LAK this cell or the clean one lacks the second, refined self-consistent run, so their difference is less sure."]}}, {"guests_per_nm2": 5.21, "guests'_spacing_along_their_rows_and_between_those_A": [2.5, 7.6], "doubts": ["Some of these results are doubtful; see the notes after them."], "results": {"r²SCAN": {"specific_resistance_fOhm_m2": 0.171, "conductance_per_fOhm_m2": 0.9538, "perfect_crystal's_ballistic_conductance_per_fOhm_m2": 1.14, "percent_of_channels_reflected": 16.3, "program's_estimate_of_the_k_sum's_error_in_the_conductance_percent": 0.3}, "PBEsol": {"specific_resistance_fOhm_m2": 0.167, "conductance_per_fOhm_m2": 0.9576, "perfect_crystal's_ballistic_conductance_per_fOhm_m2": 1.14, "percent_of_channels_reflected": 16.0, "program's_estimate_of_the_k_sum's_error_in_the_conductance_percent": 0.3}, "LAK": {"specific_resistance_fOhm_m2": 0.177, "conductance_per_fOhm_m2": 0.9473, "perfect_crystal's_ballistic_conductance_per_fOhm_m2": 1.14, "percent_of_channels_reflected": 16.8, "program's_estimate_of_the_k_sum's_error_in_the_conductance_percent": 0.4}}, "clean_boundary's_specific_resistance_fOhm_m2": {"r²SCAN": 0.25, "PBEsol": 0.247, "LAK": 0.255}, "added_resistance_fOhm_m2": {"r²SCAN": -0.079, "PBEsol": -0.079, "LAK": -0.078}, "added_as_percent_of_the_clean": {"r²SCAN": -32, "PBEsol": -32, "LAK": -31}, "agreement": "All 3 methods with a value have it lower the resistance, by 31% to 32%.", "in_r²SCAN": {"guest's_neighbours_within_1.25_times_its_shortest_bonds_A": {"Mg": [2.53, 2.53], "Cu": [2.71, 2.71, 2.75, 2.75, 2.75, 2.75, 2.87, 2.87, 2.87, 2.88, 2.97, 2.97]}, "widening_over_the_clean_boundary_A": 0.19, "grains'_slide_from_the_start_A": 1.3, "largest_change_in_a_distance_under_3.5_A_from_the_start_A": 1.02, "guest's_Bader_charge_e": 1.53}, "notes_on_the_results": {"doubts": ["From its start at the searched site the grains slid by 1.3 Å, and neighbours' distances changed by up to 1.0 Å. So the boundary has changed its form, and the added resistance includes that.", "In r²SCAN and PBEsol and LAK this cell or the clean one lacks the second, refined self-consistent run, so their difference is less sure."]}}], "the_boundary": {"about": "In r²SCAN, for the clean boundary in the periodic bicrystal. A bond joins atoms within 3.05 Å. An atom is disturbed if its neighbours lie, as a root mean square, over a tenth of the shortest bond from their places in either grain.", "lattice_constants_A": [3.576, 3.576, 3.576], "energy_J_m2": 0.876, "excess_volume_A3_per_A2": 0.25, "repeat's_area_A2": 19.2, "the_boundary's_plane_is": "a glide plane", "disturbed_atoms_per_nm2": 41.7, "net_bonds_missing_per_nm2": 31.3, "shortest_distances_A": {"bicrystal": {"Cu–Cu": 2.36}, "bulk": {"Cu–Cu": 2.53}}}, "structure_at_5.21_guests_per_nm2": {"guest's_place_among_the_atoms_between_counted_from_0": 14, "repeat_in_the_plane_A": [[2.5284, 0.0, 0.0], [0.0, 7.5851, 0.0]], "lower_crystal": {"fills_the_heights_below_A": 3.1, "vectors_A": [[-2.5284, 0.0, 0.0], [0.0, -7.5851, 0.0], [1.2642, 2.107, 0.5959]], "atoms_A": [["Cu", 0.028, 6.739, 6.377]]}, "atoms_between_A": [["Cu", 1.293, 3.786, 3.4], ["Cu", 0.029, 5.897, 3.988], ["Cu", 1.294, 0.421, 4.589], ["Cu", 0.03, 2.513, 5.189], ["Cu", 1.295, 4.629, 5.77], ["Cu", 0.031, 6.752, 6.362], ["Cu", 1.296, 1.25, 7.003], ["Cu", 0.032, 3.347, 7.55], ["Cu", 1.298, 5.496, 8.111], ["Cu", 0.033, 0.011, 8.806], ["Cu", 1.299, 2.083, 9.428], ["Cu", 0.037, 4.224, 9.845], ["Cu", 1.298, 6.253, 10.491], ["Cu", 1.306, 3.201, 11.668], ["Mg", 0.042, 0.805, 11.67], ["Cu", 1.315, 6.254, 12.852], ["Cu", 0.048, 4.223, 13.492], ["Cu", 1.314, 2.082, 13.909], ["Cu", 0.052, 0.012, 14.534], ["Cu", 1.316, 5.495, 15.229], ["Cu", 0.054, 3.347, 15.786], ["Cu", 1.318, 1.25, 16.334], ["Cu", 0.055, 6.751, 16.978], ["Cu", 1.32, 4.628, 17.57], ["Cu", 0.056, 2.511, 18.147], ["Cu", 1.321, 0.42, 18.75], ["Cu", 0.058, 5.894, 19.352], ["Cu", 1.323, 3.783, 19.939], ["Cu", 0.059, 1.68, 20.538], ["Cu", 1.324, 7.16, 21.132]], "upper_crystal": {"fills_the_heights_above_A": 21.429, "vectors_A": [[2.5284, 0.0, 0.0], [0.0, 7.5851, 0.0], [-1.2642, -2.107, 0.5959]], "atoms_A": [["Cu", -1.204, 0.415, 18.748]]}}, "run_times": ["r²SCAN relaxation between two leads, in our DFT code (54 atoms): 12 s on one H200.", "r²SCAN relaxation of a bicrystal and its third vector, in our DFT code, 2 runs (80 to 160 atoms): 187 to 345 s each on 32 vCPUs (Intel Xeon).", "r²SCAN relaxation of a bicrystal and its third vector, in our DFT code, 2 runs (80 to 160 atoms): 10 s each on one H200.", "r²SCAN relaxation between two leads, in our DFT code, 3 runs (54 to 216 atoms): 39 to 875 s each on 32 vCPUs (AMD EPYC, AMD EPYC 9755, Intel Xeon).", "r²SCAN transmission in our DFT code (320 atoms): 384 s on one H100.", "PBEsol transmission in our DFT code (320 atoms): 356 s on one H100.", "LAK transmission in our DFT code (320 atoms): 475 s on one H100.", "r²SCAN transmission in our DFT code, 3 runs (80 to 160 atoms): 237 to 5,063 s each on 32 vCPUs (AMD EPYC, Intel Xeon).", "PBEsol transmission in our DFT code, 3 runs (80 to 160 atoms): 201 to 1,983 s each on 32 vCPUs (AMD EPYC, Intel Xeon).", "LAK transmission in our DFT code, 3 runs (80 to 160 atoms): 809 to 2,815 s each on 32 vCPUs (AMD EPYC, Intel Xeon).", "r²SCAN relaxation of a bicrystal and its third vector, in our DFT code, 2 runs (40 atoms): 14 to 84 s each on 16 vCPUs (AMD EPYC)."]}